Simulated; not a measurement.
{"title": "the first reaction of Cl₂ near the Si–Ge back bond of (*Ge)(*Si)(*SiCl)SiCl, on Si(100)-(2×1), with one Cl on each dimer atom", "sort": "an etchant's first reaction at a bond", "process": "chemical etching, by neutral molecules or atoms in a vacuum, with no ions, light or solvent", "equation": "the surface + Cl₂(g) → Cl (held as an anion, with a Bader charge of -0.6, near the surface but with no covalent bond to it) + Cl (on the site's own Si49 and its neighbour Si52), with the surface's Si49–Si52 parted", "notation": "A star marks an atom that is bound to the rest of the solid, a dot a dangling bond, and (g) one molecule or atom in the gas.", "surface": "Si(100)-(2×1), with one Cl on each dimer atom. Ge took the place of one of the Si atoms that bind the reacting atom to the solid.", "molecules": ["Cl₂, chlorine"], "method": {"slab": "The slab was cut from the bulk crystal, with 7 atomic layers and an H-capped back. The lowest 2 layers and their H are held. For this record DFT relaxed all but the 32 held atoms of the slab's 80 (GeSi₅₅H₁₆Cl₈), in a periodic cell of 10.87 by 10.87 Å at 90° (1.18 nm²) that is 27.5 Å high. The cell's sides and the held atoms' places were set beforehand, with our DFT code, another plane-wave PAW code.", "dft": "Plane-wave PAW DFT in VASP 6.6.1, with a cutoff of 500 eV, a 2×2 mesh of k-points shifted from Γ by 0.5 and 0.5 of a step, Gaussian smearing of 0.01 eV and a dipole correction. Each gas is one molecule in a box, at the same cutoff. The PAW datasets are VASP's Cl_h, Ge_d, H_GW and Si, whose projectors are applied in real space on slabs. Structures were converged on r²SCAN+rVV10's own forces, to 0.03 eV/Å unless a doubt says otherwise, by our optimiser, in which a learned potential only chooses the next point. Each energy is then a single point from a fresh start, with its total moment held at a whole number. Where a closed shell on a slab had orbitals that polarise easily, or a narrow gap, a start with opposed moments was tried too, and a triplet if that won, if the gap was narrow or, in r²SCAN+rVV10, if one atom had filled and empty levels close together. A molecule with a small gap was tried at other total moments. Other methods began from r²SCAN+rVV10's moments, and on a slab kept an open shell's total. The lowest state is given, and that search can miss a lower one. The values in HSE06-D3(BJ), rev-vdW-DF2 and RPBE are such single points on r²SCAN+rVV10's structures, and not those methods' own minima or saddles. RPBE has no dispersion term, so can put a state that dispersion binds, as it does a large adsorbed molecule, far too high. Short launches in RPBE start each run, seed its spins, and print the charges of r²SCAN+rVV10's orbitals, which they then hold still. Their energies and forces, of which VASP can warn, aren't used. HSE06's exact exchange is on VASP's coarser grid (PRECFOCK = Fast), which by an estimate puts about 1% of such cases off by 0.02 to 0.05 eV, or over 10% of a small value.", "search": "Paths were searched with the potential PET-MAD (PET-MAD-S 1.6, learned from r²SCAN without spin), with D3(BJ) added. From 3 choices of reacting atoms it relaxed 105 poses with the bonds half made, tried to climb from 17 of them to saddles, and drove the bonds from 10 other starts, and found 8 paths, repeats included. The choices were of these sorts: end on; side on. 2 of the lowest paths were then tried in DFT. The record gives one that runs downhill from the gas if there is one, and otherwise the lowest, preferring those without side reactions. Each saddle has a negative curvature in DFT, and was followed down on both sides. A lower path, or another reaction altogether, may exist. Any barrier between the gas and the path's start wasn't searched for in DFT. Beside those counts, a second search from 33 new starts, with another learned potential, offered DFT no further path. Paths that begin after some other reaction were refused.", "clusters": "A value “on a cluster” is the slab's in HSE06-D3(BJ), plus the named method's less HSE06-D3(BJ)'s on H12Cl4GeSi8, which is cut from each structure around the reacting atoms, with H on its 12 cut bonds. A gas is its own cluster. Those runs are PySCF's, all-electron and scalar-relativistic (X2C), with density fitting and no counterpoise correction. The functionals are in x2c-TZVPPall with added diffuse functions, and the VV10 and rVV10 terms are evaluated on densities that were converged without them. Whatever the cluster leaves out, such as most of a molecule's binding by dispersion, stays the hybrid's. As a test of the cut, the change from r²SCAN+rVV10 to HSE06-D3(BJ) in the barrier differs by 0.02 eV between cluster and slab, or 3% of that value. In six steps of deposition, ωB97M-V's values on a cluster lay a mean 0.07 eV (6%) from its values on the whole slab in our DFT code, mostly binding more, and 0.19 eV (25%) for one adsorption.", "zero_point_terms": "They are harmonic, from the vibrations of 7 atoms at and around the reacting bonds, with all the others held. DFT's are from central differences of 0.03 Å, which soften the turning of an X–H, so that a free H₂'s or HF's reads up to about 200i cm⁻¹. "}, "known_errors": ["Where 17 saddles from the same search were set against experiments, mostly for small molecules on silicon and metals, r²SCAN+rVV10's energy from the gas was off by 0.38 eV on average (70% of their mean size), and too low in 16. Against seven measured activation energies of eliminations from silanes, halodisilanes and germanes in the gas, r²SCAN+rVV10 with zero-point terms was off by 0.18 eV on average (8%), and missed our mark on the changes between like reactions (0.28 eV off, or about 100% of their mean size). On those molecules ωB97M-V (7%) and CCSD(T) (5%) met our marks. The highest step of one atom's removal didn't predict the measured activation energies of eight whole etches of Si and SiO₂, and missed our mark. Three of those, all by halogens or their atoms, had a stage for which no path to a stable product was found, and the other five were off by 0.8 eV on average (about 80%). These checks, and any counts of repeated searches, are from calculations in our DFT code, another code. The quickest 26 of 28 steps that were searched afresh in both codes had the same sort of outcome, though in one a search found only a part of the path. Their r²SCAN+rVV10 barriers and other energies differed by a mean 0.018 eV (under 2%), and by at most 0.05 eV but for two reaction energies (0.13 and 0.28 eV), whose searches probably found different products. The other 2 weren't compared.", "In a random 44 steps with a whole barrier, a harder search from another seed moved that by a mean 0.04 eV (3%), and lowered no highest saddle by over 0.05 eV, but in two it found only a barrier 0.3 or 0.5 eV (5 or 48%) higher. Of eight with a partial or stray path, it lowered one by 1.05 eV (75% of those barriers' mean). Of 11 with no barrier, it gave a saddle in one. ", "Energies are electronic ones, extrapolated to no smearing, with no zero-point, thermal or entropy terms and no spin–orbit coupling. They hold for this slab and coverage, and the slab's size wasn't varied for this case.", "Only this bond was searched, so the etchant may react more easily at another. "], "doubts": ["Some of these results are doubtful; see the notes after them."], "reacting_bonds": {"mechanism_searched": "A search for the cleavage of just this bond found no path from the whole etchant and surface. So this one asked only for one Cl–Cl bond's parting beside it, and the equation tells what followed.", "how_the_search_began": "end on", "bonds_to_break": ["Cl81–Cl82"], "pairs_that_the_search_drew_together": ["Si49–Cl81"]}, "outcome": "One saddle was found on the path.", "values": [{"quantity": "barrier", "definition": "The energy of the saddle less that of the path's start.", "eV": {"r²SCAN+rVV10": 0.65, "HSE06-D3(BJ)": 0.82, "rev-vdW-DF2": 0.52, "RPBE": 1.17, "ωB97M-V on a cluster": 1.03}, "agreement": "The slab's 3 methods with dispersion span 0.30 eV, or 46% of r²SCAN+rVV10's value.", "zero_point_term_to_add_eV": {"r²SCAN+rVV10": -0.01}}, {"quantity": "saddle's energy from the gas", "definition": "The energy of the saddle less that of the reactants apart. It's negative where the saddle lies below the gas's level.", "eV": {"r²SCAN+rVV10": 0.46, "HSE06-D3(BJ)": 0.63, "rev-vdW-DF2": 0.34, "RPBE": 1.29, "ωB97M-V on a cluster": 0.87}, "agreement": "The slab's 3 methods with dispersion agree on the sign, and span 0.29 eV, or 63% of r²SCAN+rVV10's value. RPBE, without dispersion, has the same sign as r²SCAN+rVV10.", "zero_point_term_to_add_eV": {"r²SCAN+rVV10": 0.0}}, {"quantity": "reverse barrier", "definition": "The energy of the saddle less that of the path's end.", "eV": {"r²SCAN+rVV10": 0.71, "HSE06-D3(BJ)": 0.64, "rev-vdW-DF2": 0.56, "RPBE": 0.46, "ωB97M-V on a cluster": 0.77}, "agreement": "The slab's 3 methods with dispersion span 0.15 eV, or 21% of r²SCAN+rVV10's value.", "zero_point_term_to_add_eV": {"r²SCAN+rVV10": -0.03}}, {"quantity": "largest rise", "definition": "Each method's own largest rise from one state to a later one, between the reactants and the products, among the states that it calculated. In r²SCAN+rVV10 it's from the path's start to the saddle.", "eV": {"r²SCAN+rVV10": 0.65, "HSE06-D3(BJ)": 0.82, "rev-vdW-DF2": 0.52, "RPBE": 1.29, "ωB97M-V on a cluster": 1.03}, "agreement": "The slab's 3 methods with dispersion span 0.30 eV, or 46% of r²SCAN+rVV10's value.", "zero_point_term_to_add_eV": {"r²SCAN+rVV10": -0.01}}, {"quantity": "adsorption energy", "definition": "The energy of the path's start less that of the reactants apart. It's negative where the gas binds, before it reacts. Only places near the reacting sites were searched.", "eV": {"r²SCAN+rVV10": -0.18, "HSE06-D3(BJ)": -0.18, "rev-vdW-DF2": -0.18, "RPBE": 0.12, "ωB97M-V on a cluster": -0.16}, "agreement": "The slab's 3 methods with dispersion agree on the sign, and span 0.00 eV, or 0% of r²SCAN+rVV10's value. RPBE, without dispersion, has the opposite sign to r²SCAN+rVV10.", "zero_point_term_to_add_eV": {"r²SCAN+rVV10": 0.01}}, {"quantity": "reaction energy", "definition": "The energy of the path's end less that of the reactants apart. It's negative where the step releases energy. The product is the minimum in which this path ends, and may not be the lowest.", "eV": {"r²SCAN+rVV10": -0.25, "HSE06-D3(BJ)": -0.01, "rev-vdW-DF2": -0.22, "RPBE": 0.83, "ωB97M-V on a cluster": 0.11}, "agreement": "The slab's 3 methods with dispersion agree on the sign, and span 0.24 eV, or 96% of r²SCAN+rVV10's value. RPBE, without dispersion, has the opposite sign to r²SCAN+rVV10. ωB97M-V on a cluster has the opposite sign to r²SCAN+rVV10.", "zero_point_term_to_add_eV": {"r²SCAN+rVV10": 0.03}}], "rate_constants": {"about": "log₁₀ of rates in s⁻¹ over one saddle at one site, by harmonic transition-state theory. Each takes its method's energies, and r²SCAN+rVV10's quantum vibrations of the atoms that the zero-point terms cover, with those under 50 cm⁻¹ raised to that. The spread is that of the methods with dispersion. It isn't the whole error, since tunnelling, other paths, anharmonic motion and the other atoms' entropy are left out. None is given where a barrier is too low for the theory, or from a molecule that the method binds by under 3kT. They haven't been checked against measurements, and aren't rates of growth or etching.", "tables": [{"of": "From the gas over the saddle. It's for a free site and an ideal gas at 1 Torr, and holds while adsorbed molecules mostly desorb again. None is given where they would mostly fill the site.", "rates": [{"celsius": 25, "log10_per_second": {"r²SCAN+rVV10": -6.1, "HSE06-D3(BJ)": -8.9, "rev-vdW-DF2": -4.0, "RPBE": -20.1, "ωB97M-V on a cluster": -13.0}, "spread_in_decades": 9.0}, {"celsius": 250, "log10_per_second": {"r²SCAN+rVV10": -2.4, "HSE06-D3(BJ)": -4.0, "rev-vdW-DF2": -1.2, "RPBE": -10.4, "ωB97M-V on a cluster": -6.3}, "spread_in_decades": 5.1}, {"celsius": 600, "log10_per_second": {"r²SCAN+rVV10": -0.3, "HSE06-D3(BJ)": -1.3, "rev-vdW-DF2": 0.4, "RPBE": -5.1, "ωB97M-V on a cluster": -2.7}, "spread_in_decades": 3.1}]}, {"of": "From the path's start over the saddle. The molecule can desorb instead, so this doesn't rank gases by how readily they react.", "rates": [{"celsius": 25, "log10_per_second": {"r²SCAN+rVV10": 0.9, "HSE06-D3(BJ)": -1.9, "rev-vdW-DF2": 3.0, "RPBE": null, "ωB97M-V on a cluster": -5.5}, "spread_in_decades": 8.5}, {"celsius": 250, "log10_per_second": {"r²SCAN+rVV10": 5.5, "HSE06-D3(BJ)": 3.9, "rev-vdW-DF2": 6.8, "RPBE": null, "ωB97M-V on a cluster": 1.9}, "spread_in_decades": 4.9}]}, {"of": "Backwards from the path's end over the saddle.", "rates": [{"celsius": 25, "log10_per_second": {"r²SCAN+rVV10": 0.9, "HSE06-D3(BJ)": 2.1, "rev-vdW-DF2": 3.4, "RPBE": 5.2, "ωB97M-V on a cluster": 0.0}, "spread_in_decades": 3.4}, {"celsius": 250, "log10_per_second": {"r²SCAN+rVV10": 6.0, "HSE06-D3(BJ)": 6.7, "rev-vdW-DF2": 7.4, "RPBE": 8.4, "ωB97M-V on a cluster": 5.5}, "spread_in_decades": 1.9}, {"celsius": 600, "log10_per_second": {"r²SCAN+rVV10": 8.7, "HSE06-D3(BJ)": 9.1, "rev-vdW-DF2": 9.6, "RPBE": 10.2, "ωB97M-V on a cluster": 8.4}, "spread_in_decades": 1.2}]}]}, "states": {"about": "All of these are r²SCAN+rVV10's, unless a key names another method. An atom's number is its place in the cell, and a bonded neighbour is any atom within about 1.3 times the sum of the covalent radii, which at a saddle can be a mere contact. Energies count from the surface before the step, with any arriving gas far away. An imaginary wavenumber is from DFT's curvature along a direction that the optimiser's model gave, so its size is roughly a lower limit. A slab's gap and edges are those of the whole thin slab at its k-points, surface states and underside included, so they aren't the material's own. Those points omit Γ, so they can overstate even the slab's gap, and serve only to compare states. Where a molecule has no bound empty level, its LUMO is a state of its box. The dipole is the whole cell's, and is positive where its positive end is on top. Bader's charges are left out where their basins were doubtful, and on a slab with covalent bonds between like atoms, where their signs can mislead. Hirshfeld's are on another scale, and are usually several times smaller. ", "in_order": [{"state": "the surface before the step", "is": "a minimum", "bonded_neighbours_Å": {"Si49": "Cl73 2.06, Si41 2.35, Si52 2.42, Ge48 2.39"}, "hirshfeld_charges_e": {"Si49": 0.1}, "gap_eV": {"r²SCAN+rVV10": 1.51, "HSE06-D3(BJ)": 1.95}, "band_edges_from_the_vacuum_eV": {"r²SCAN+rVV10": {"highest_filled": -6.18, "lowest_empty": -4.68}, "HSE06-D3(BJ)": {"highest_filled": -6.48, "lowest_empty": -4.53}}, "dipole_e_Å": -0.64}, {"state": "the arriving gas", "is": "a molecule of Cl₂", "lengths_Å": {"Cl81–Cl82": 1.99}, "bonded_neighbours_Å": {"Cl81": "Cl82 1.99", "Cl82": "Cl81 1.99"}, "hirshfeld_charges_e": {"Cl81": 0.0, "Cl82": 0.0}, "homo_lumo_gap_eV": {"r²SCAN+rVV10": 3.5, "HSE06-D3(BJ)": 4.8}}, {"state": "the path's start", "is": "a minimum", "energy_eV": -0.18, "lengths_Å": {"Cl81–Cl82": 1.99, "Si49–Cl81": 4.57}, "bonded_neighbours_Å": {"Si49": "Cl73 2.06, Si41 2.35, Si52 2.42, Ge48 2.39", "Cl81": "Cl82 1.99", "Cl82": "Cl81 1.99"}, "hirshfeld_charges_e": {"Si49": 0.1, "Cl81": -0.01, "Cl82": -0.01}, "gap_eV": {"r²SCAN+rVV10": 1.51, "HSE06-D3(BJ)": 1.95}, "dipole_e_Å": -0.69}, {"state": "the saddle", "is": "a saddle", "energy_eV": 0.46, "lengths_Å": {"Cl81–Cl82": 2.12, "Si49–Cl81": 2.72}, "bonded_neighbours_Å": {"Si49": "Cl73 2.06, Cl81 2.72, Si41 2.37, Ge48 2.40", "Cl81": "Cl82 2.12, Si52 2.71, Si49 2.72", "Cl82": "Cl81 2.12"}, "hirshfeld_charges_e": {"Si49": 0.12, "Cl81": 0.03, "Cl82": -0.07}, "gap_eV": {"r²SCAN+rVV10": 1.17, "HSE06-D3(BJ)": 1.71}, "dipole_e_Å": -0.73, "other_bonds_since_the_reactants": "Si52–Cl81 formed"}, {"state": "the path's end", "is": "a minimum", "energy_eV": -0.25, "lengths_Å": {"Cl81–Cl82": 2.62, "Si49–Cl81": 2.2}, "bonded_neighbours_Å": {"Si49": "Cl73 2.01, Cl81 2.20, Si41 2.32, Ge48 2.36", "Cl81": "Si49 2.20, Si52 2.27", "Cl82": "none"}, "hirshfeld_charges_e": {"Si49": 0.18, "Cl81": 0.11, "Cl82": -0.46}, "gap_eV": {"r²SCAN+rVV10": 0.81, "HSE06-D3(BJ)": 1.2}, "dipole_e_Å": -1.42, "other_bonds_since_the_reactants": "Si52–Cl81 formed, and Si49–Si52 parted"}]}, "structures": {"about": "Positions in Å of the reacting groups and the atoms that hold them, with the vacuum along +z. The minima and saddles are r²SCAN+rVV10's. The slab is periodic in its plane, so two bonded atoms may be printed a cell apart.", "the path's start": "Si41 4.15 6.73 13.72; Ge48 1.41 4.02 13.76; Si49 3.26 4.94 14.96; Si52 4.96 3.21 14.93; Cl73 2.79 5.46 16.90; Cl81 2.76 3.14 19.13; Cl82 2.56 1.57 20.34", "the saddle": "Si41 4.19 6.71 13.68; Ge48 1.41 4.01 13.80; Si49 3.19 5.04 15.03; Si52 5.04 3.15 15.00; Cl73 2.49 6.25 16.55; Cl81 3.25 3.20 17.03; Cl82 2.66 2.58 18.97", "the path's end": "Si41 4.20 6.76 13.66; Ge48 1.38 3.98 13.70; Si49 2.86 5.34 14.93; Si52 5.24 2.92 14.89; Cl73 1.82 6.52 16.18; Cl81 3.98 4.10 16.36; Cl82 2.94 4.78 18.66"}, "notes_on_the_results": {"doubts": ["By the path's end, Si49–Si52 parted too. The search didn't ask for that, and the energies include it."]}, "run_times": ["search for the step's paths with the learned potential PET-MAD and D3(BJ), 2 runs (82 atoms): 1,159 to 4,746 s each on 16 vCPUs (AMD EPYC, Intel Xeon).", "starts for a second search with the learned potential PET-MAD and D3(BJ), 2 runs (82 atoms): 191 to 331 s each on 8 vCPUs (AMD EPYC).", "searches for saddles and their ends with a learned potential, and not DFT, 2 runs (82 atoms): 123 to 387 s each on one shared H100.", "search for the lowest product with the learned potential PET-MAD and D3(BJ) (82 atoms): 263 s on 16 vCPUs (AMD EPYC).", "single points of a molecule or a capped cluster in HSE06-D3(BJ), ωB97M-V, r²SCAN+rVV10, in a triple-zeta basis, in PySCF, 4 runs (23 to 25 atoms): 215 to 564 s each on 16 vCPUs (AMD EPYC, Intel Xeon).", "single points of a molecule or a capped cluster in HSE06-D3(BJ), ωB97M-V, r²SCAN+rVV10, in a triple-zeta basis, in PySCF (2 atoms): 11 s on 8 vCPUs (Intel Xeon).", "search for open lines to the bond with the learned potential PET-MAD and D3(BJ) (82 atoms): 318 s on 16 vCPUs (Intel Xeon).", "search for an intact product with the learned potential PET-MAD and D3(BJ) (82 atoms): 218 s on 16 vCPUs (Intel Xeon)."]}